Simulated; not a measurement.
{"formula": "La4YMg", "space_group": "P4/mmm", "property": "optical response and colour of a metal", "method": {"name": "r²SCAN", "program": "dft", "known_error": "In our tests on 21 metals, its reflectance near 633 nm missed the measured one by 4 percentage points in the median, but by 19 to 28 in copper, TiN and AuAl₂, and in an earlier test by 38 in VN."}, "notes": ["The spectrum is that of independent particles, without local fields or spin–orbit coupling. The free electrons' damping isn't calculated, but taken as 0.1 eV. The transitions between bands are smeared by 0.1 eV, and their lifetimes, which would smooth peaks and dips, are left out.", "A reflectance is a flat surface's at normal incidence, and the colour is that of its mirror reflection in daylight. They and ε are means over polarisations. The film is free-standing and has that mean ε, and the sunlight is AM1.5G. The sphere is far smaller than the wavelength, and a value for a range is a mean over photon energy.", "These are the figures of the magnetic order that is given, and can change much with that order. The plasma energy and colour can be far off if the moments are false. r²SCAN misplaces the f levels of La, so the transitions from or to them are unreliable.", "The lowest plasmon is taken as the first energy at which ε₁ rises through zero with an ε₂ under 2, or under 5 if that zero is sharp. The strongest peak of energy loss can lie far higher. Over 8 eV ε₁ often grazes zero, so the plasmon can be many eV wide, and another zero could have counted. Its energy hasn't been tested against measurement.", "The remaining notes are on the crystal's structure and ground state.", "r²SCAN can give a metal moments that are too large, or that the real one lacks, and can choose the wrong order."], "values": {"unscreened_plasma_energy_of_free_electrons_eV": 3.2, "least_unscreened_plasma_energy_over_polarisations_eV": 2.48, "polarisation_of_plasmon_and_onset": "across c", "lowest_plasmon_eV": 10.32, "interband_onset_eV": null, "reflectance_percent": {"450 nm": 66, "550 nm": 64, "633 nm": 64, "650 nm": 64}, "permittivity_at_633_nm": {"ε1": -8.9, "ε2": 21}, "interband_ε2": {"0.5 eV": 64, "0.75 eV": 47, "1 eV": 49, "1.25 eV": 39, "1.5 eV": 31, "2 eV": 20, "3 eV": 8.4, "5 eV": 3.2}, "plasmonic_quality_−ε1/ε2_at_633_nm": 0.43, "colour_CIELAB": {"L*": 84, "a*": 0, "b*": -1, "C*": 1}, "sunlight_absorbed_by_an_opaque_piece_percent": 34, "daylight_through_a_10_nm_film_percent": 23, "width_of_hyperbolic_range_eV": 0.0, "absorption_of_a_small_sphere_in_water_um2_per_um3": {"400 to 700 nm": 17, "700 to 1350 nm": 4.1}, "mean_interband_ε2_from_800_to_2500_nm": 45}, "structure": {"cell": {"a": 3.804, "c": 14.633}, "sites": [["La", "2g", 0, 0, 0.3509], ["La", "2h", 0.5, 0.5, 0.1765], ["Y", "1a", 0, 0, 0], ["Mg", "1d", 0.5, 0.5, 0.5]], "relaxed_in": "r²SCAN", "starting_structure": "a calculated one from the Alexandria database"}, "ground_state": {"method": "r²SCAN", "program": "dft", "energy_above_hull_meV_per_atom": 25, "magnetic_order": "ferromagnetic"}, "notes_on_the_results": {"notes": ["The free electrons' plasma energy is 3.20 eV (3.5 across c and 2.5 along c). The plasmon is given for light polarised across c, where the crystal conducts best. That polarisation's ε₁ first rises through zero at 0.88 eV, but with an ε₂ of 46 that is too damped to count as a plasmon. The lowest zero that is sharp, or has little loss, is the plasmon at 10.32 eV.", "For light polarised across c, the ε₂ of the transitions between bands is already over 1 at 0.3 eV, the lowest energy that is looked at, so no onset is given. A clear window, in which it stays under 1 just above the plasmon, is looked for only where the plasmon lies under 5 eV.", "The absorption of a small sphere of it in water has no strong, clear peak between 0.5 and 5 eV, but rises to 164 μm² per μm³ by 5 eV. The sphere's plasmon needs ε₁ near −3.5 and a small ε₂.", "From 0.69 eV to 0.87 eV, ε₁ is negative for one polarisation and positive for another. But to count as hyperbolic it has to be larger in size than ε₂ in both, and no such range is 0.05 eV wide. Within that stretch it comes nearest at 0.73 eV, where ε is −2.7 + 51i across c and 3.1 + 46i along c."]}, "run_times": {"this_property": ["r²SCAN single point with independent-particle optics (6 atoms, 648 k-points, 324-point k-mesh for the optics, 145 bands, k·p interpolation between the k-points, spin-polarised): 3.1 min on 4 vCPUs (AMD EPYC)."]}}